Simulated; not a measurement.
{"material": "amorphous SiO₂/largely crystalline HfO₂ with an oxide layer of 75% Ti and 25% Bi", "family": "dipole layers between amorphous silica and largely crystalline hafnia", "design": {"dopant": "Ti", "codopant": "Bi", "share": 25}, "added_cations_1e14_per_cm2": {"Bi": 1.81, "Ti": 5.44}, "method": "Learned potentials made this structure. NEP89 quenched the two films, and PET-MAD relaxed them, and then, with every mass set to 25 u, melted the middle of the stack at 5000 K, held it at 3200 K for 4.5 ps, cooled it to 1400 K in 9 ps and then to 100 K, and relaxed it. r²SCAN at 500 eV (PAW, Γ point, dipole correction) then relaxed it for up to 12 steps, towards 0.12 eV/Å. Atoms tagged 0 stayed where the potentials put them, and those tagged 2 moved as one body. The undoped stacks' and crystalline oxides' values were calculated beforehand in the DFT code, with the same PAW files. A threshold shift is the vacuum step of a blank, which is the same stack with a layer of HfO₂, less this stack's.", "check_against_measurements": "This method missed its check: for six elements, differences between mean shifts were 0.32 V off, where 0.25 was allowed and predicting no change gives 0.44. That supports a large change's direction, and not its size. The other quantities are unchecked. No measured shift was compared for Bi. Measured with Ti alone, in other stacks: about +0.25 V for 1 nm of its oxide (Maeng et al., Applied Physics Letters 96, 082905, 2010).", "limits": "There is no silicon channel, gate metal or fixed charge, and the layer was put at the interface by hand. The potentials have no explicit long-range electrostatics. PET-MAD's energies favour large dipoles more than r²SCAN's do, so it probably exaggerates differences between layers. The slab's free faces can set its gap. The melt's height is fixed by an assumed volume for each oxide, which the added thickness mostly repeats.", "note": "This is one small glass. Its step scatters from glass to glass by 0.6 to 1.2 V, depending on the layer, so only the mean of many is a prediction. A state's shares are as the DFT code divides it among the atoms, and another division would give other shares.", "zero_of_the_shifts": "The blank only adds HfO₂ to HfO₂, which should shift nothing, yet its vacuum step lies 0.26 ± 0.05 V from that of the stack with no layer, for an unknown cause. So the zero of these shifts is unsure by about that much, and those from the blank were mostly more negative than the measured ones.", "threshold_shift_of_all_cells_V": {"mean": -0.28, "standard_error": 0.057, "cells": 126, "mean_from_the_stack_with_no_layer": -0.018}, "r2SCAN": {"vacuum_step_hafnia_less_silica_eV": -0.284, "slab_gap_eV": 3.132, "highest_filled_state_shares": {"Si": 0.0, "O": 0.95, "Hf": 0.05, "Bi": 0.0, "Ti": 0.0}, "lowest_empty_state_shares": {"Si": 0.02, "O": 0.22, "Hf": 0.0, "Bi": 0.0, "Ti": 0.76}, "threshold_shift_V": -1.242, "largest_force_left_eV_per_angstrom": 0.111, "dopants": {"Bi": {"effective_coordination_number": 2.98, "oxygen_bond_angstrom": 2.099, "share_of_its_oxygens_on_Si": 0.0, "share_of_its_oxygens_on_Hf": 0.67}, "Ti": {"effective_coordination_number": 4.02, "oxygen_bond_angstrom": 1.837, "share_of_its_oxygens_on_Si": 0.3, "share_of_its_oxygens_on_Hf": 0.52}}, "Si_O_Si_bridges": 45, "oxygens_on_one_Si": 6, "O_O_bonds": 0}, "structure_from_the_learned_potentials": {"cell_angstrom": [10.5, 10.5, 29.0], "elements": "Si Si O O Si O Si O Si Si O O O O O O Si O O Si O O Si O O O O O Si O O O O Si O O Si Si O O Si O Si Si O O Si Si O O O O O O Si O O O O O O O Si O O Si O Si Si O O Si O O O Hf Hf O Hf Hf O Hf Hf O O O O O O Hf O O O O O O O O O Hf Hf O O O Hf Hf O O O Hf O O O O Hf O Hf O O Hf Hf O Hf Hf Hf Hf O O O O O Hf O Hf O O O O O Hf O O O Hf Bi O O Ti Ti O O O O Bi O O O Ti Ti O Ti O O Ti O O O", "tags": "10101111000111100010000110110000000110011110001110101001110001100001000111221222111212212211122122212112111212222121112212112121112222112121112211111111111111111111111", "positions_angstrom": [[0.669, 3.768, 11.954], [3.743, 7.962, 6.099], [9.557, 7.62, 12.651], [6.683, 7.696, 7.994], [9.174, 6.259, 11.804], [1.181, 7.768, 9.441], [6.778, 0.21, 11.98], [2.725, 5.636, 9.169], [7.82, 4.75, 7.152], [2.595, 2.684, 7.429], [5.491, 1.182, 6.266], [3.921, 1.103, 10.368], [4.894, 5.277, 12.37], [5.342, 0.291, 12.907], [6.136, 10.318, 10.533], [7.615, 5.301, 8.671], [2.109, 6.927, 8.409], [10.08, 1.79, 8.265], [6.064, 6.703, 10.395], [6.416, 6.373, 8.879], [4.412, 10.348, 8.228], [3.906, 3.559, 7.748], [4.159, 0.345, 6.691], [7.67, 9.407, 12.34], [5.575, 7.661, 12.733], [9.396, 4.462, 6.989], [4.467, 2.858, 12.854], [7.735, 1.479, 12.243], [6.806, 7.455, 6.382], [1.114, 6.364, 7.277], [6.284, 1.548, 8.762], [2.072, 2.208, 8.865], [2.573, 7.153, 5.247], [4.028, 4.717, 8.869], [5.128, 5.672, 8.216], [0.235, 3.044, 10.54], [10.059, 7.962, 9.515], [6.64, 1.864, 7.197], [7.368, 5.939, 6.127], [2.289, 4.117, 11.992], [2.673, 0.326, 11.121], [10.263, 5.112, 12.112], [9.26, 9.129, 12.092], [9.496, 8.738, 6.454], [3.752, 9.564, 5.799], [1.523, 3.654, 6.755], [4.083, 1.394, 13.439], [0.667, 1.861, 9.521], [4.34, 3.972, 10.286], [0.493, 5.216, 5.059], [7.633, 5.862, 12.237], [6.892, 3.44, 6.919], [0.158, 2.759, 13.125], [9.544, 8.254, 8.016], [1.056, 6.641, 5.685], [9.342, 6.673, 10.227], [9.643, 9.18, 10.506], [1.204, 0.583, 10.438], [3.296, 7.754, 7.664], [2.926, 1.389, 6.538], [8.011, 1.134, 6.799], [10.065, 10.294, 12.856], [3.933, 4.055, 11.864], [10.473, 7.84, 5.502], [5.292, 7.533, 5.767], [9.605, 1.288, 6.771], [10.063, 10.273, 6.389], [5.172, 0.587, 9.465], [0.107, 3.94, 6.051], [7.954, 8.522, 5.912], [10.096, 2.412, 5.663], [6.077, 6.336, 11.972], [3.269, 2.233, 19.778], [0.499, 9.303, 20.278], [1.898, 4.045, 22.124], [8.618, 0.544, 23.506], [7.004, 2.377, 18.645], [4.616, 7.549, 21.93], [3.371, 0.546, 23.515], [6.032, 2.295, 22.405], [8.556, 5.814, 20.045], [1.89, 9.25, 18.457], [0.533, 3.716, 16.137], [9.868, 4.048, 21.919], [0.447, 2.332, 20.237], [9.867, 0.546, 21.923], [4.667, 2.299, 23.882], [8.526, 9.606, 16.71], [4.617, 0.549, 21.927], [0.784, 5.796, 22.405], [9.311, 4.356, 15.389], [6.824, 2.684, 16.467], [8.427, 2.408, 20.11], [9.866, 7.547, 21.92], [1.897, 7.548, 22.125], [4.294, 6.355, 15.588], [9.915, 2.298, 23.88], [7.475, 9.297, 23.929], [7.474, 5.792, 23.934], [6.908, 9.241, 18.36], [6.032, 9.296, 22.407], [2.119, 4.437, 15.317], [5.784, 4.045, 18.564], [2.224, 2.296, 23.941], [9.638, 7.644, 19.769], [9.797, 0.679, 19.792], [0.454, 4.408, 18.033], [2.225, 9.296, 23.94], [5.259, 9.155, 16.551], [3.369, 7.546, 23.517], [7.146, 0.546, 22.114], [4.617, 4.053, 21.93], [1.897, 0.546, 22.127], [3.027, 7.489, 18.303], [0.784, 2.295, 22.409], [5.733, 2.254, 20.307], [7.004, 5.755, 18.75], [5.759, 5.928, 20.32], [9.916, 9.292, 23.88], [8.621, 7.542, 23.506], [9.753, 4.015, 19.794], [7.474, 2.293, 23.928], [4.374, 0.595, 19.748], [4.36, 7.55, 19.858], [0.783, 9.295, 22.408], [1.841, 5.882, 18.689], [7.147, 4.046, 22.115], [3.204, 5.749, 20.181], [0.328, 0.048, 18.107], [5.809, 9.152, 20.141], [7.144, 7.544, 22.122], [3.369, 4.045, 23.516], [9.916, 5.793, 23.877], [8.62, 4.043, 23.504], [0.543, 5.759, 20.276], [0.503, 7.524, 18.296], [4.666, 5.796, 23.891], [8.269, 7.381, 18.058], [2.224, 5.796, 23.936], [4.224, 3.933, 19.841], [5.762, 7.401, 18.219], [8.316, 4.13, 18.115], [4.668, 9.298, 23.886], [6.03, 5.793, 22.413], [4.069, 4.288, 16.022], [3.427, 0.195, 17.918], [3.926, 1.229, 15.015], [5.638, 7.335, 16.174], [3.649, 10.106, 16.132], [6.687, 5.589, 16.599], [2.736, 0.956, 12.634], [8.922, 1.197, 14.938], [0.599, 1.808, 16.192], [9.012, 7.709, 16.02], [3.229, 4.519, 17.959], [3.141, 9.281, 11.35], [2.112, 9.276, 16.384], [4.345, 8.98, 12.76], [9.349, 1.432, 13.292], [3.698, 9.098, 14.298], [7.749, 4.134, 16.314], [8.781, 1.414, 17.957], [8.49, 9.448, 19.622], [9.714, 0.657, 16.667], [6.09, 0.576, 18.414], [7.133, 7.655, 15.175], [3.244, 9.344, 20.053]]}, "structure_after_r2SCAN": {"cell_angstrom": [10.5, 10.5, 29.0], "elements": "Si Si O O Si O Si O Si Si O O O O O O Si O O Si O O Si O O O O O Si O O O O Si O O Si Si O O Si O Si Si O O Si Si O O O O O O Si O O O O O O O Si O O Si O Si Si O O Si O O O Hf Hf O Hf Hf O Hf Hf O O O O O O Hf O O O O O O O O O Hf Hf O O O Hf Hf O O O Hf O O O O Hf O Hf O O Hf Hf O Hf Hf Hf Hf O O O O O Hf O Hf O O O O O Hf O O O Hf Bi O O Ti Ti O O O O Bi O O O Ti Ti O Ti O O Ti O O O", "tags": "10101111000111100010000110110000000110011110001110101001110001100001000111221222111212212211122122212112111212222121112212112121112222112121112211111111111111111111111", "positions_angstrom": [[0.704, 3.809, 11.925], [3.743, 7.962, 6.099], [9.576, 7.646, 12.638], [6.683, 7.696, 7.994], [9.194, 6.286, 11.796], [1.187, 7.778, 9.433], [6.791, 0.212, 11.945], [2.72, 5.631, 9.161], [7.82, 4.75, 7.152], [2.595, 2.684, 7.429], [5.491, 1.182, 6.266], [3.924, 1.131, 10.341], [4.916, 5.298, 12.358], [5.357, 0.304, 12.862], [6.129, 10.298, 10.51], [7.615, 5.301, 8.671], [2.109, 6.927, 8.409], [10.08, 1.79, 8.265], [6.074, 6.727, 10.39], [6.416, 6.373, 8.879], [4.412, 10.348, 8.228], [3.906, 3.559, 7.748], [4.159, 0.345, 6.691], [7.677, 9.406, 12.297], [5.586, 7.686, 12.727], [9.396, 4.462, 6.989], [4.526, 2.864, 12.769], [7.755, 1.479, 12.165], [6.806, 7.455, 6.382], [1.114, 6.364, 7.277], [6.284, 1.548, 8.762], [2.072, 2.208, 8.865], [2.573, 7.153, 5.247], [4.028, 4.717, 8.869], [5.128, 5.672, 8.216], [0.25, 3.09, 10.51], [10.065, 7.976, 9.514], [6.64, 1.864, 7.197], [7.368, 5.939, 6.127], [2.324, 4.146, 11.95], [2.676, 0.351, 11.095], [10.303, 5.156, 12.083], [9.274, 9.154, 12.083], [9.496, 8.738, 6.454], [3.752, 9.564, 5.799], [1.523, 3.654, 6.755], [4.12, 1.422, 13.382], [0.664, 1.88, 9.521], [4.381, 3.984, 10.265], [0.493, 5.216, 5.059], [7.65, 5.883, 12.217], [6.892, 3.44, 6.919], [0.203, 2.804, 13.089], [9.544, 8.254, 8.016], [1.056, 6.641, 5.685], [9.345, 6.692, 10.217], [9.663, 9.203, 10.497], [1.195, 0.607, 10.437], [3.296, 7.754, 7.664], [2.926, 1.389, 6.538], [8.011, 1.134, 6.799], [10.069, 10.311, 12.86], [3.968, 4.075, 11.836], [10.473, 7.84, 5.502], [5.292, 7.533, 5.767], [9.605, 1.288, 6.771], [10.063, 10.273, 6.389], [5.172, 0.589, 9.461], [0.107, 3.94, 6.051], [7.954, 8.522, 5.912], [10.096, 2.412, 5.663], [6.093, 6.364, 11.968], [3.313, 2.486, 19.654], [0.536, 9.541, 20.172], [1.926, 4.297, 22.02], [8.646, 0.796, 23.402], [7.038, 2.614, 18.535], [4.644, 7.802, 21.826], [3.399, 0.798, 23.411], [6.06, 2.548, 22.301], [8.587, 6.041, 19.944], [1.918, 9.481, 18.387], [0.558, 3.97, 16.023], [9.896, 4.3, 21.816], [0.479, 2.577, 20.118], [9.895, 0.799, 21.82], [4.695, 2.552, 23.778], [8.572, 9.834, 16.634], [4.645, 0.802, 21.824], [0.812, 6.048, 22.302], [9.342, 4.602, 15.266], [6.882, 2.899, 16.363], [8.458, 2.662, 20.005], [9.894, 7.8, 21.816], [1.925, 7.8, 22.021], [4.357, 6.578, 15.451], [9.943, 2.551, 23.776], [7.503, 9.549, 23.825], [7.502, 6.044, 23.83], [6.957, 9.488, 18.271], [6.06, 9.548, 22.304], [2.151, 4.652, 15.193], [5.834, 4.287, 18.461], [2.252, 2.549, 23.837], [9.685, 7.872, 19.679], [9.825, 0.931, 19.703], [0.498, 4.665, 17.921], [2.253, 9.549, 23.836], [5.281, 9.365, 16.44], [3.397, 7.798, 23.413], [7.174, 0.798, 22.01], [4.645, 4.306, 21.826], [1.925, 0.798, 22.023], [3.077, 7.738, 18.209], [0.812, 2.548, 22.305], [5.765, 2.499, 20.197], [7.042, 5.994, 18.65], [5.793, 6.176, 20.21], [9.944, 9.545, 23.776], [8.649, 7.795, 23.402], [9.791, 4.258, 19.689], [7.502, 2.546, 23.825], [4.414, 0.843, 19.65], [4.402, 7.799, 19.76], [0.811, 9.548, 22.304], [1.888, 6.128, 18.591], [7.175, 4.298, 22.011], [3.24, 5.997, 20.083], [0.367, 0.288, 18.021], [5.848, 9.407, 20.04], [7.172, 7.796, 22.018], [3.397, 4.298, 23.412], [9.944, 6.046, 23.773], [8.648, 4.296, 23.401], [0.577, 6.02, 20.167], [0.538, 7.765, 18.19], [4.694, 6.049, 23.788], [8.325, 7.608, 17.969], [2.252, 6.049, 23.832], [4.275, 4.181, 19.741], [5.822, 7.651, 18.116], [8.363, 4.364, 18.0], [4.696, 9.551, 23.782], [6.058, 6.046, 22.309], [4.101, 4.529, 15.907], [3.462, 0.409, 17.824], [3.965, 1.361, 14.957], [5.697, 7.563, 16.064], [3.659, 10.28, 16.073], [6.725, 5.827, 16.5], [2.761, 0.977, 12.602], [8.922, 1.342, 14.85], [0.596, 2.068, 16.095], [9.076, 7.935, 15.965], [3.284, 4.773, 17.838], [3.135, 9.307, 11.284], [2.102, 9.48, 16.305], [4.327, 8.996, 12.707], [9.368, 1.486, 13.218], [3.688, 9.213, 14.228], [7.788, 4.366, 16.212], [8.819, 1.648, 17.867], [8.531, 9.682, 19.532], [9.768, 0.879, 16.602], [6.125, 0.812, 18.301], [7.203, 7.9, 15.09], [3.282, 9.589, 19.968]]}, "run_times": ["melt and quench of 2 cells with the learned potential PET-MAD, 64 runs (167 atoms): 2,158 to 6,281 s each on 4 vCPUs (AMD EPYC, Intel Xeon).", "r²SCAN relaxation, 128 runs (167 atoms): 103 to 1,185 s each on 16 vCPUs (AMD EPYC, Intel Xeon).", "HSE06 single point, 4 runs (167 atoms): 488 to 725 s each on 16 vCPUs (AMD EPYC, Intel Xeon)."]}